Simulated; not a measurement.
{"formula": "Tl2U2Se5", "space_group": "Cmce", "property": "orbital make-up of the electronic states", "method": {"name": "r²SCAN+rVV10, with Löwdin's projections of the states", "program": "our DFT code", "known_error": "In our tests on 61 crystals, our DFT code and VASP agreed within 0.05 eV on a centre and 1 point on a share nine times in ten, but another choice of orbitals often changes a share by 10 to 60% of itself, and typically moves a centre by 0.1 eV, or by 0.3 for an early metal's d and 0.7 for a metal's p."}, "notes": ["Our DFT code projects the states on free atoms' orbitals, made orthogonal by Löwdin's method, and our own script averages over energy, so counts and shares are approximate.", "A shell's centre is the mean energy of the middle 80% of its filled states, over all its element's atoms, and its marks are the means around their 10% and 90% points. Its count includes its share of the bonds, so a formally empty shell has one too.", "Energies are from the valence-band top, and states are counted down to −12 eV, or −17 for Tl 6s, Tl 6p, U 6d and Se 4p. A shell may have gaps between its marks, so its centre is a mean and needn't be a level. Weight in a distant band can pull a mark far out, and the centre too.", "In reality the 5f states of U are much changed by spin–orbit coupling and by correlation, which are left out, so their figures are only a rough guide.", "The shares of the highest filled and the lowest empty state are means over any states that are degenerate with them. Those within 0.3 eV can differ, since a flatter band nearby can outweigh that state.", "The rest of the states lies in shells that aren't named, such as most elements' outer s, or in no orbital, as between the atoms. Most metals' empty p shells aren't projected on, so their neighbours' counts and shares take in part of that weight.", "The d shell of U is wide enough to take in part of the neighbours' states, so its weight in the filled states can be too high.", "These states are calculated without spin–orbit coupling, which would split Se 4p and Tl 6p, and could mix or swap the make-up of the band edges.", "The remaining notes are on the crystal's structure and ground state.", "A partly filled 5f shell has several states in r²SCAN, and a calculation can end in one that is up to 0.1 eV per atom above the lowest, with another gap and another ranking of the magnetic orders.", "The ground state's moments on uranium are the spins alone, without the orbital moments that spin–orbit coupling brings. The real moments on uranium, and their order, may be quite different, or they may vanish.", "r²SCAN puts the filled 5f levels of uranium too high and the empty ones too low, so the real gap may be much wider than r²SCAN's. The ground state leaves out spin–orbit coupling, which may narrow or close its gap.", "r²SCAN+rVV10 can choose the wrong magnetic order, or give one to a crystal that really has none."], "caution": "The crystal's structure or ground state is in some doubt; see the notes after the results.", "values": {"filled_shells": {"Tl 6s": {"electrons_per_atom": 1.9, "centre_eV": -4.71, "lower_mark_eV": -6.1, "upper_mark_eV": -1.4}, "Tl 6p": {"electrons_per_atom": 0.9, "centre_eV": null, "lower_mark_eV": null, "upper_mark_eV": -1.4}, "U 6d": {"electrons_per_atom": 2.4, "centre_eV": null, "lower_mark_eV": null, "upper_mark_eV": -1.4}, "U 5f": {"electrons_per_atom": 2.9, "centre_eV": -0.84, "lower_mark_eV": -2.4, "upper_mark_eV": -0.2}, "Se 4p": {"electrons_per_atom": 4.4, "centre_eV": -2.53, "lower_mark_eV": -4.6, "upper_mark_eV": -0.9}}, "shares_within_0.3_eV_of_the_valence_band_top_percent": {"U 5f": 79, "Se 4p": 14, "U 6d": 4, "Tl 6p": 1, "Tl 6s": 1, "the rest": 1}, "shares_within_0.3_eV_of_the_conduction_band_bottom_percent": {"U 5f": 87, "Se 4p": 7, "U 6d": 3, "Tl 6p": 2, "the rest": 1}, "shares_of_the_highest_filled_state_percent": {"U 5f": 75, "Se 4p": 23, "Tl 6s": 1, "Tl 6p": 1, "the rest": 1}, "shares_of_the_lowest_empty_state_percent": {"U 5f": 93, "U 6d": 3, "Tl 6p": 2, "Se 4p": 1}, "other_spins_edge_below_the_valence_band_top_eV": 0.15, "other_spins_edge_above_the_conduction_band_bottom_eV": 0.77, "top_and_bottom_have_opposite_spins": false}, "structure": {"cell": {"a": 15.915, "b": 7.923, "c": 7.924}, "sites": [["Tl", "8d", 0.2023, 0, 0], ["U", "8f", 0, 0.1598, 0.3401], ["Se", "4a", 0, 0, 0], ["Se", "16g", 0.1143, 0.1464, 0.646]], "relaxed_in": "r²SCAN+rVV10", "starting_structure": "a calculated one from the Open Quantum Materials Database"}, "ground_state": {"method": "r²SCAN+rVV10", "program": "our DFT code", "energy_above_hull_meV_per_atom": 9, "magnetic_order": "ferromagnetic", "kind_of_order_is_decided_in_this_method": false}, "notes_on_the_results": {"notes": ["Part of Tl 6p lies far down, among the s bands, which pull its lower mark down to −12.7 eV, and can pull its centre too, which comes out at −4.41 eV, so neither is given as a value.", "Part of U 6d lies far down, among the s bands, which pull its lower mark down to −12.6 eV, and can pull its centre too, which comes out at −4.32 eV, so neither is given as a value.", "The remaining notes are on the crystal's structure and ground state.", "The magnetic order is undecided, since the states that were compared may fill their orbitals differently."]}, "run_times": {"this_property": ["Our DFT code, r²SCAN+rVV10 single point with density of states (18 atoms, 4×4×4 k-mesh, 448-point k-mesh for the density of states, spin-polarised): 2.5 min on 16 vCPUs (Intel Xeon)."]}}